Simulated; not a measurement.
{"formula": "HfZrFe4", "space_group": "F-43m", "property": "orbital make-up of the electronic states", "method": {"name": "r²SCAN, with Löwdin's projections of the states", "program": "our DFT code", "known_error": "In our tests on 61 crystals, our DFT code and VASP agreed within 0.05 eV on a centre and 1 point on a share nine times in ten, but another choice of orbitals often changes a share by 10 to 60% of itself, and typically moves a centre by 0.1 eV, or by 0.3 for an early metal's d and 0.7 for a metal's p."}, "notes": ["Our DFT code projects the states on free atoms' orbitals, made orthogonal by Löwdin's method, and our own script averages over energy, so counts and shares are approximate.", "A shell's centre is the mean energy of the middle 80% of its filled states, over all its element's atoms, and its marks are the means around their 10% and 90% points. Its count includes its share of the bonds, so a formally empty shell has one too.", "Energies are from the Fermi level, and states are counted down to −12 eV, or −17 for Hf 5d and Zr 4d. A shell may have gaps between its marks, so its centre is a mean and needn't be a level. Weight in a distant band can pull a mark far out, and the centre too.", "Densities of states are of both spins, and are converged to about 5%, except beside narrow peaks and in dips. Those at the Fermi level are averaged over about 0.1 eV, so beside a steep edge they take in its tail.", "The rest of the states lies in shells that aren't named, such as most elements' outer s, or in no orbital, as between the atoms. Most metals' empty p shells aren't projected on, so their neighbours' counts and shares take in part of that weight.", "These states are calculated without spin–orbit coupling, which would split Hf 5d.", "The remaining notes are on the crystal's structure and ground state.", "r²SCAN puts the magnetic metals Cr, Fe and Co too low in energy beside many of their compounds, so one that has been made can seem unstable, most of all where that element is among its competing phases.", "r²SCAN can give a metal moments that are too large, or that the real one lacks, and can choose the wrong order."], "values": {"filled_shells": {"Hf 5d": {"electrons_per_atom": 3.1, "centre_eV": -2.36, "lower_mark_eV": -4.5, "upper_mark_eV": -0.8}, "Zr 4d": {"electrons_per_atom": 3.2, "centre_eV": -2.38, "lower_mark_eV": -4.6, "upper_mark_eV": -0.9}, "Fe 3d": {"electrons_per_atom": 6.7, "centre_eV": -2.54, "lower_mark_eV": -4.2, "upper_mark_eV": -1.0}}, "states_at_the_fermi_level_per_eV_per_atom": 0.55, "mean_states_per_eV_per_atom_in_ranges_from_the_fermi_level": {"−1.5 to 0 eV": 1.13, "−0.3 to 0 eV": 0.54, "0 to 0.3 eV": 0.52, "0 to 1.5 eV": 1.06}, "shares_at_the_fermi_level_percent": {"Fe 3d": 48, "Hf 5d": 16, "Zr 4d": 14, "the rest": 21}, "states_at_the_fermi_level_per_eV_per_atom_of_its_element": {"Hf 5d": 0.52, "Zr 4d": 0.47, "Fe 3d": 0.4}}, "structure": {"cell": {"a": 7.065}, "sites": [["Hf", "4a", 0, 0, 0], ["Zr", "4c", 0.25, 0.25, 0.25], ["Fe", "16e", 0.6252, 0.6252, 0.6252]], "relaxed_in": "r²SCAN", "starting_structure": "a calculated one from the Materials Project"}, "ground_state": {"method": "r²SCAN", "program": "our DFT code", "energy_above_hull_meV_per_atom": 3, "magnetic_order": "ferrimagnetic"}, "notes_on_the_results": {"notes": ["Within 1.5 eV of the Fermi level the density of states, per eV and atom and averaged over about 0.1 eV, is highest (2.21) at −1.20 eV. It stays above half of that from −1.93 to −0.78 eV, which reaches beyond those 1.5 eV. Within 1.5 eV of the Fermi level it is lowest (0.23) at −0.50 eV."]}, "run_times": {"this_property": ["Our DFT code, r²SCAN single point with density of states (6 atoms, 9×9×9 k-mesh, 16×16×16 k-mesh for the density of states, spin-polarised): 89 s on 4 vCPUs (AMD EPYC)."]}}